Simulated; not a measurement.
{"formula": "Ca3Pt7Si2", "space_group": "R-3m", "property": "relaxed structure and formation energy", "method": {"name": "r²SCAN", "program": "our DFT code", "known_error": "On alloys and other crystals with few anions or none in our tests, it missed measured formation enthalpies by 0.05 eV per atom and volumes by 1.5% on average. Its competing phases and elements may have used any of our builds. Put on one zero, their energies agreed within 0.13 meV per atom in nine of ten, but about one magnetic run in fifty ended in another state."}, "notes": ["A learned potential took the relaxation's first steps, and DFT finished it. No distortion of lower symmetry was looked for, except any that an order of spins or orbitals brings, so the crystal may be unstable against one.", "The values with spin–orbit coupling rest on a further run, with no atom moved. All the others leave it out. In our tests on six compounds, our DFT code and VASP differed by 0.01 eV per atom on average in the coupling's effect on the formation energy.", "The hull is built from a list of measured and predicted phases of these elements, in the same method. Most of those were relaxed by a learned potential and then loosely by DFT, which in a few left the potential's cell as it was.", "In our tests the cohesive energies of 22 transition metals missed by 0.4 eV per atom on average, and a compound carries its elements' errors in proportion.", "The states at the Fermi level are averaged over about 0.1 eV.", "A label such as Ca1 counts that element's sites, in the structure's order.", "The formation energy is relative to fcc Ca, fcc Pt and diamond Si.", "Our list of phases has no other structure of this formula, so none was compared."], "values": {"formation_energy_eV_per_atom": -1.024, "energy_above_hull_meV_per_atom": 16, "cohesive_energy_eV_per_atom": 5.64, "band_gap_eV": 0.0, "states_at_fermi_level_per_eV_per_atom": 0.33, "unenhanced_sommerfeld_coefficient_mJ_per_K2_per_mol_of_atoms": 0.78, "density_g_per_cm3": 11.87, "volume_Å3_per_atom": 17.98, "magnetic_order": "none", "formation_energy_with_spin_orbit_eV_per_atom": -0.996, "band_gap_with_spin_orbit_eV": 0.0, "states_at_fermi_level_with_spin_orbit_per_eV_per_atom": 0.34, "dimensions_of_bonding": 3, "is_polar": false, "nearest_neighbours_Å": {"Pt–Si": 2.39, "Pt–Pt": 2.76, "Ca–Si": 3.2, "Ca–Pt": 3.23}, "neighbours": {"Ca1": "6 Si at 3.20 Å, 12 Pt at 3.30 Å and 2 Ca at 3.45 Å", "Ca2": "12 Pt (6 at 3.23, 3 at 3.26 and 3 at 3.28 Å) and 4 Ca (3 at 3.42 and 1 at 3.45 Å)", "Pt1": "6 Pt at 2.76 Å and 6 Ca at 3.26 Å [icosahedron]", "Pt2": "2 Si at 2.39 and 2.42 Å (83° apart), 5 Pt (3 at 2.76 and 2 at 2.78 Å) and 5 Ca (2 at 3.23, 1 at 3.28 and 2 at 3.30 Å)", "Si": "6 Pt (3 at 2.39 and 3 at 2.42 Å), 3 Ca at 3.20 Å and 3 Si at 3.20 Å"}, "lowest_mixture_of_other_formulas": [{"formula": "CaPt3Si", "space_group": "I4mm", "share_of_atoms": 0.417, "formation_energy_eV_per_atom": -1.016, "structure_is_by_analogy": true}, {"formula": "CaPt2Si", "space_group": "Cmcm", "share_of_atoms": 0.333, "formation_energy_eV_per_atom": -1.082, "structure_is_from": "our own calculations"}, {"formula": "CaPt2", "space_group": "Fd-3m", "share_of_atoms": 0.25, "formation_energy_eV_per_atom": -1.024, "structure_is_from": "the Materials Project"}], "energy_above_that_mixture_meV_per_atom": 16}, "structure": {"cell": {"a": 5.545, "c": 24.317}, "sites": [["Ca", "3a", 0, 0, 0], ["Ca", "6c", 0, 0, 0.1419], ["Pt", "3b", 0, 0, 0.5], ["Pt", "18h", 0.1672, 0.8328, 0.2594], ["Si", "6c", 0, 0, 0.3325]], "relaxed_in": "r²SCAN", "before_relaxation": {"source": "a guess, made by putting other elements into another crystal's structure, and relaxing or resizing it with learned potentials", "space_group": "R-3m", "cell": {"a": 5.545, "c": 24.301}, "sites": [["Ca", "3a", 0, 0, 0], ["Ca", "6c", 0, 0, 0.1421], ["Pt", "3b", 0, 0, 0.5], ["Pt", "18h", 0.1663, 0.8337, 0.2589], ["Si", "6c", 0, 0, 0.3331]]}}, "notes_on_the_results": {"notes": ["The relaxed crystal is itself among the listed phases, one built by analogy with a form of Ca₃Ni₇Si₂.", "No lower state came from starting with parallel spins."]}, "run_times": {"relaxation_and_ground_state": ["The learned potential PET-MAD, first guess at the structure, which DFT may not use (12 atoms): 14 s on 4 vCPUs (AMD EPYC).", "Our DFT code, r²SCAN single point, 5 runs (12 atoms): from 10 s (196 k-points, light settings) to 22 s (450 k-points) on 4 vCPUs (AMD EPYC), summing to 83 s.", "Our DFT code, r²SCAN relaxation, 2 runs (12 atoms): 9 s (196 k-points, 5 steps) and 13 s (450 k-points, 4 steps) on 16 vCPUs (AMD EPYC).", "Our DFT code, r²SCAN single point with band energies (12 atoms, 196 k-points, bands at 150 k-points): 14 s on 16 vCPUs (AMD EPYC).", "Our DFT code, r²SCAN single point with density of states (12 atoms, 108 k-points, 864-point k-mesh for the density of states): 10 s on 16 vCPUs (AMD EPYC).", "Our DFT code, r²SCAN+SOC single point with density of states (12 atoms, 108 k-points, 864-point k-mesh for the density of states): 33 s on 16 vCPUs (AMD EPYC).", "Together these used 28 vCPU-minutes."]}}